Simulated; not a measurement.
{"subject": "Diffusion of one Zn adatom at an A step (with a square microfacet) of Os(0001)", "series": ["Adatoms at an A step (with a square microfacet) of Os(0001), in which the adatom changes", "Zn adatoms at an A step (with a square microfacet) of metals' close-packed faces, in which the substrate's metal changes"], "substrate": "The cell has Os₁₀₈ and one adatom, in 8.19 × 19.40 Å at 90°, and is 24.6 Å high. It was cut from the hcp crystal (a = 2.731 Å in r²SCAN+rVV10, and r²SCAN+rVV10's c/a of 1.578), with close-packed rows along x, and its lowest 54 atoms are held. The slab is the vicinal (1 0 -1 8) face, whose straight steps have no kinks and lie only four or five rows apart. The clean slab was relaxed in each semilocal method, also from one random shake, which found nothing lower by over 0.02 eV. No other reconstruction was tried, whatever the real face does.", "method": {"r²SCAN+rVV10": "Plane-wave PAW in the DFT code, with a cutoff of 570 eV (the middle of a smooth one), 4 × 2 k-points shifted off Γ, Gaussian smearing of 0.15 eV extrapolated to zero, and a dipole correction. Sites and saddles were run without spin, unless a test of each found a lower magnetic state. Each site and saddle is converged to 0.03 eV/Å on DFT's own forces, and each saddle's DFT curvature along its path is negative or nearly zero, unless a doubt says otherwise. Forces had an SCF tolerance of 1e-6 eV an atom, which is looser than the default. Each energy had the default, and the program's search for lower electronic states.", "PBEsol": "Converged in the same way at its own lattice constant (-0.1%), with a cutoff of 420 eV. Its points began at r²SCAN+rVV10's, and it had no search of its own for other sites or paths.", "RPBE": "Converged in the same way at its own lattice constant (+1.2%), with a cutoff of 420 eV. Its points began at r²SCAN+rVV10's, and it had no search of its own for other sites or paths.", "search": "The learned potential PET-MAD-S v1.6.0 and then PET-OMAD-S v1.0.0, corrected to this case's 30 r²SCAN+rVV10 points, proposed the structures. From 18 unlike places it found 10 sites and traced 3 paths between sites, and 3 exchanges with one surface atom, of which DFT followed the lowest if it came within about 0.6 eV of the hops. Every energy here is DFT's, but which sites a saddle joins, and the stability of each point in other directions, rest on that corrected potential. An exchange that DFT didn't follow can still end far below the adatom's lowest site.", "left_out": "The energies have no zero-point or thermal part, and no spin–orbit coupling. The cell is neutral, and the surface has no defects but those named."}, "known_errors": ["Against 5 measured barriers along steps, r²SCAN+rVV10's median error is 35% (0.27 eV), and against 10 measured Ehrlich–Schwoebel barriers it is 0.15 eV (120% of their mean size), with 0.68 eV the worst. PBEsol's are 39% and 136%, and RPBE's 30% and 98%. Always guessing the median measured value would err by 18% and 0.05 eV (44%), so both miss our marks. It was noticed afterwards that one measured descent probably counts from a trap at the step's brink. Counted so, r²SCAN+rVV10's median error falls to 0.10 eV (85%), which still misses. Real steps have kinks, at which descent can be easier. On flat faces, mostly of metals, r²SCAN+rVV10's barriers have a median error of 26% against 87 measurements, which misses our mark of 20%.", "Against 26 measured adsorption energies of metal atoms, nearly all on metals, r²SCAN+rVV10's median error is 26% (0.53 eV; always guessing the measured median gives 15%), and it binds too strongly in 21. That misses our mark of 10%.", "A harder search from other starts, begun on another potential, was made for 7 random cases of this sort (1 slower one had not ended, and may do worse). It changed none of 27 barriers by over 0.03 eV, and 1 more had a value in only one of the searches. Rearranged structures are only met by chance, and it met one over 0.1 eV below the usual search's lowest in none of those cases.", "In 4 random cases at steps, one more layer with a finer k-mesh and more vacuum changed barriers by a mean of 0.02 eV (4% of their mean size) and at most 0.05 eV, and adsorption energies by a mean of 0.01 eV (1% or less of their mean size) and at most 0.01 eV. It changed one case's Ehrlich–Schwoebel barriers by more, from +0.09 to -0.06 eV by a hop, and from -0.07 to -0.16 by exchange. Wider terraces weren't tried. "], "meanings": "An adsorption energy is from the clean slab and the free atom, and is negative where the atom binds. The terrace's hop runs along the step, between the first and second rows behind the edge's own. A barrier for descending counts from the lowest site at the brink, or from the terrace's if the brink has none. An Ehrlich–Schwoebel barrier is the descent's saddle less that of the terrace's hop. In an exchange the adatom takes the place of an atom of the edge, and pushes it out to the step's foot. Exchange on the terrace and along the foot isn't covered, though on some (100) faces it is the terrace's easier move.", "energies_eV": {"barrier for hopping on the terrace": {"r²SCAN+rVV10": 0.101, "PBEsol": 0.099, "RPBE": 0.074}, "barrier for hopping along the step's foot": {"r²SCAN+rVV10": 0.6, "PBEsol": 0.59, "RPBE": 0.479}, "barrier for descending by a hop": {"r²SCAN+rVV10": 0.044, "PBEsol": 0.051}, "Ehrlich–Schwoebel barrier, by a hop": {"r²SCAN+rVV10": -0.011, "RPBE": -0.098}, "adsorption energy at the step's foot": {"r²SCAN+rVV10": -3.022, "PBEsol": -2.866, "RPBE": -1.95}}, "not_found": ["RPBE has no barrier for descending by a hop, as it puts the saddle's structure 0.001 eV below the site's."], "agreement_between_methods": ["The barrier for hopping along the step's foot spans 0.121 eV among these 3 methods, or 22% of their mean size.", "The adsorption energy at the step's foot spans 1.072 eV among these 3 methods, or 41% of their mean size.", "They agree on the sign of each energy that more than one of them gives."], "rates_per_second": {"about": "At 25, 100, 250 and 400 °C, for crossing one copy of that saddle from the site that its barrier counts from, by transition-state theory with no tunnelling or recrossing. Every method takes r²SCAN+rVV10's prefactors, which treat the adatom alone, on a held slab, as a quantum harmonic oscillator. The prefactors haven't been checked against measurements, and an error of 0.1 eV in a barrier changes a rate 49-fold at 25 °C and 5.6-fold at 400 °C.", "hopping on the terrace": {"prefactor": "2.0e12, 2.0e12, 2.0e12, 2.0e12 (from vibrations of 2.5, 2.7 and 5.7 THz at the site, and 3.3 and 5.7 THz across the saddle)", "note": "The barrier is under 3 kT from 25 °C in RPBE, and from 250 °C in r²SCAN+rVV10 and PBEsol. The motion is then no longer by separate hops, and the rate is only a scale.", "r²SCAN+rVV10": "3.9e10, 8.5e10, 2.1e11, 3.5e11", "PBEsol": "4.2e10, 9.1e10, 2.2e11, 3.6e11", "RPBE": "1.1e11, 2.0e11, 3.8e11, 5.5e11", "fastest_over_slowest": "2.9, 2.3, 1.8, 1.6"}, "hopping along the step's foot": {"prefactor": "4.6e12, 4.6e12, 4.6e12, 4.6e12 (from vibrations of 3.6, 4.0 and 5.3 THz at the site, and 2.8 and 5.8 THz across the saddle)", "r²SCAN+rVV10": "3.3e2, 3.6e4, 7.6e6, 1.5e8", "PBEsol": "4.9e2, 5.0e4, 9.5e6, 1.8e8", "RPBE": "3.7e4, 1.6e6, 1.1e8, 1.2e9", "fastest_over_slowest": "1.1e2, 43, 15, 8.1"}, "descending by a hop": {"prefactor": "1.8e12, 1.8e12, 1.8e12, 1.8e12 (from vibrations of 1.8, 2.8 and 5.5 THz at the site, and 2.9 and 5.3 THz across the saddle)", "note": "The barrier is under 3 kT from 25 °C in r²SCAN+rVV10 and PBEsol. The motion is then no longer by separate hops, and the rate is only a scale.", "r²SCAN+rVV10": "3.3e11, 4.7e11, 6.9e11, 8.6e11", "PBEsol": "2.5e11, 3.8e11, 5.9e11, 7.6e11", "fastest_over_slowest": "1.3, 1.2, 1.2, 1.1"}}, "sites_and_saddles_in_r²SCAN+rVV10": {"terrace site": {"nearest_neighbours_A": "1 Os at 2.53, 2 Os at 2.58", "distance_beyond_the_edge's_row_A": -3.05, "height_over_the_edge's_row_A": 2.01, "most_displaced_atom_of_the_slab": "Os, by 0.05 Å", "adatom's_Bader_charge_e": 0.3, "adatom's_Hirshfeld_moment_muB": 0.01, "cell's_moment_muB": 1.41, "change_in_the_work_function_eV": -0.27, "atoms_around_the_adatom_A": "Zn 0.00 0.00 0.00; Os 0.00 -1.13 -2.27; Os -1.40 1.29 -1.74; Os 1.40 1.29 -1.74; Os 0.00 3.47 -1.29; Os -2.74 -1.08 -2.28; Os 2.74 -1.08 -2.28; Os 0.00 0.93 -3.96"}, "saddle on the terrace": {"energy_over_the_terrace_site_eV": 0.101, "nearest_neighbours_A": "1 Os at 2.48, 1 Os at 2.52", "distance_beyond_the_edge's_row_A": -3.43, "height_over_the_edge's_row_A": 2.07, "most_displaced_atom_of_the_slab": "Os, by 0.07 Å", "adatom's_Bader_charge_e": 0.3, "adatom's_Hirshfeld_moment_muB": 0.01, "cell's_moment_muB": 1.4, "change_in_the_work_function_eV": -0.29, "adatom's_rough_share_of_the_motion_along_the_path": 0.99, "atoms_around_the_adatom_A": "Zn 0.00 0.00 0.00; Os 0.73 -0.74 -2.25; Os -0.70 1.70 -1.71; Os -2.04 -0.70 -2.24; Os 2.06 1.65 -1.72; Os 0.71 3.85 -1.26; Os -0.67 -2.97 -2.77; Os -3.41 1.64 -1.73; Os 3.44 -0.69 -2.26"}, "site at the brink": {"energy_over_the_terrace_site_eV": 0.046, "nearest_neighbours_A": "1 Os at 2.54, 1 Os at 2.55, 1 Os at 2.68", "distance_beyond_the_edge's_row_A": -0.49, "height_over_the_edge's_row_A": 2.06, "most_displaced_atom_of_the_slab": "Os, by 0.05 Å", "adatom's_Bader_charge_e": 0.25, "adatom's_Hirshfeld_moment_muB": 0.0, "change_in_the_work_function_eV": -0.26, "atoms_around_the_adatom_A": "Zn 0.00 0.00 0.00; Os 1.41 0.96 -1.89; Os -1.41 0.96 -1.89; Os 0.00 -1.26 -2.37; Os 2.73 -1.23 -2.38; Os -2.73 -1.23 -2.38; Os 0.00 0.76 -4.03"}, "saddle of the descent by a hop": {"energy_over_the_terrace_site_eV": 0.09, "nearest_neighbours_A": "2 Os at 2.52", "distance_beyond_the_edge's_row_A": 0.26, "height_over_the_edge's_row_A": 2.09, "most_displaced_atom_of_the_slab": "Os, by 0.05 Å", "adatom's_Bader_charge_e": 0.24, "adatom's_Hirshfeld_moment_muB": 0.0, "change_in_the_work_function_eV": -0.28, "adatom's_rough_share_of_the_motion_along_the_path": 0.99, "atoms_around_the_adatom_A": "Zn 0.00 0.00 0.00; Os 1.41 0.20 -2.08; Os -1.41 0.20 -2.08; Os 0.00 -1.95 -2.56; Os 2.73 -1.96 -2.58; Os -2.73 -1.96 -2.58; Os 0.00 0.04 -4.24"}, "site at the step's foot": {"nearest_neighbours_A": "2 Os at 2.60, 2 Os at 2.65, 1 Os at 2.80", "distance_beyond_the_edge's_row_A": 2.27, "height_over_the_edge's_row_A": 0.06, "most_displaced_atom_of_the_slab": "Os, by 0.05 Å", "adatom's_Bader_charge_e": 0.31, "adatom's_Hirshfeld_moment_muB": 0.0, "change_in_the_work_function_eV": -0.04, "atoms_around_the_adatom_A": "Zn 0.00 0.00 0.00; Os -1.40 -0.05 -2.20; Os 1.40 -0.05 -2.19; Os -1.37 -2.20 -0.54; Os 1.37 -2.20 -0.54; Os 0.00 2.23 -1.69; Os 0.00 -2.38 -2.70; Os -2.74 2.23 -1.73; Os 2.74 2.23 -1.73"}, "saddle along the step's foot": {"energy_over_the_terrace_site_eV": -0.486, "nearest_neighbours_A": "1 Os at 2.48, 1 Os at 2.59", "distance_beyond_the_edge's_row_A": 2.6, "height_over_the_edge's_row_A": 0.18, "most_displaced_atom_of_the_slab": "Os, by 0.10 Å", "adatom's_Bader_charge_e": 0.33, "adatom's_Hirshfeld_moment_muB": 0.0, "change_in_the_work_function_eV": -0.1, "adatom's_rough_share_of_the_motion_along_the_path": 0.99, "atoms_around_the_adatom_A": "Zn 0.00 0.00 0.00; Os 0.00 -0.36 -2.45; Os 0.00 -2.49 -0.72; Os 1.36 1.93 -1.89; Os -1.36 1.93 -1.89; Os 2.74 -0.33 -2.37; Os -2.74 -0.33 -2.37; Os 2.73 -2.48 -0.74; Os -2.73 -2.48 -0.74; Os -1.36 -2.66 -2.89; Os 1.36 -2.66 -2.89"}}, "clean_surface": {"work_function_eV": {"r²SCAN+rVV10": 5.12, "PBEsol": 5.11, "RPBE": 4.85}}, "free_atom": {"moment_muB": {"r²SCAN+rVV10": 0.0, "PBEsol": 0.0, "RPBE": 0.0}}, "run_times": ["r²SCAN+rVV10 relaxation of a bulk metal in the DFT code (2 atoms): 18 s on 8 vCPUs (AMD EPYC).", "r²SCAN+rVV10 relaxation of a clean slab (108 atoms): 120 s on one H100.", "search for sites and paths on the learned potential PET-MAD-S v1.6.0 (109 atoms): 256 s on 8 vCPUs (Intel Xeon).", "r²SCAN+rVV10 single points that steer the search in the DFT code, 4 runs (109 atoms): 13 to 36 s each on one H100.", "search for sites and paths on the learned potential PET-OMAD-S v1.0.0, corrected to the DFT points so far, 4 runs (109 atoms): 119 to 503 s each on 8 vCPUs (AMD EPYC, Intel Xeon).", "r²SCAN+rVV10 points that settle a minimum, and its search for lower states, in the DFT code, 4 runs (109 atoms): 109 to 189 s each on one H100.", "r²SCAN+rVV10 points that settle a saddle, and its search for lower states, in the DFT code, 3 runs (109 atoms): 106 to 194 s each on one H100.", "r²SCAN+rVV10 single point of a clean slab, with the search for lower states, in the DFT code (108 atoms): 113 s on one H100.", "r²SCAN+rVV10 states of a free atom in the DFT code (1 atoms): 24 s on 8 vCPUs (AMD EPYC).", "r²SCAN+rVV10 single points for the adatom's vibrations in the DFT code, 6 runs (109 atoms): 35 to 81 s each on one H100.", "PBEsol relaxation of a bulk metal in the DFT code (2 atoms): 9 s on 8 vCPUs (AMD EPYC).", "PBEsol relaxation of a clean slab, 2 runs (108 atoms): 11 to 28 s each on one H100.", "PBEsol single point of a clean slab, with the search for lower states, in the DFT code (108 atoms): 26 s on one H100.", "PBEsol states of a free atom in the DFT code (1 atoms): 11 s on 8 vCPUs (AMD EPYC).", "PBEsol points that settle a minimum, and its search for lower states, in the DFT code, 4 runs (109 atoms): 28 to 39 s each on one H100.", "PBEsol points that settle a saddle, and its search for lower states, in the DFT code, 3 runs (109 atoms): 36 to 41 s each on one H100.", "RPBE relaxation of a bulk metal in the DFT code (2 atoms): 9 s on 8 vCPUs (AMD EPYC).", "RPBE relaxation of a clean slab, 2 runs (108 atoms): 13 to 44 s each on one H100.", "RPBE single point of a clean slab, with the search for lower states, in the DFT code (108 atoms): 28 s on one H100.", "RPBE states of a free atom in the DFT code (1 atoms): 7 s on 8 vCPUs (AMD EPYC).", "RPBE points that settle a minimum, and its search for lower states, in the DFT code, 4 runs (109 atoms): 35 to 43 s each on one H100.", "RPBE points that settle a saddle, and its search for lower states, in the DFT code, 3 runs (109 atoms): 40 to 56 s each on one H100."]}